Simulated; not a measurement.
{"formula": "Ga2Ti7O6", "space_group": "C2/m", "property": "dilute substitutional solute", "of": {"solute": "Al"}, "method": {"name": "r²SCAN supercell, relaxed in a fixed cell and corrected for its strain", "program": "dft", "known_error": "In pure non-magnetic metals, plain r²SCAN missed 22 measured heats of solution by 0.13 eV on average and up to 0.5, 32 changes of volume by 0.6 Å³ and up to 3.8, with transition metals' the worst, and 18 bindings with a vacancy by 0.07 eV and up to 0.2, and all three heats at saturation were 0.3 to 0.7 eV too high; no compound was checked."}, "notes": ["One atom of Al took the place of one of Ga or Ti or O in a supercell of 60 atoms that repeats every 9.3 Å, and the atoms were relaxed in the fixed cell. Each of eight unlike sites was calculated.", "An element's sites are numbered in the order in which the structure lists them."], "structure": {"cell": {"a": 17.243, "b": 2.964, "c": 7.213, "beta": 105.86}, "sites": [["Ga", "4i", 0.0619, 0, 0.6874], ["Ti", "2a", 0, 0, 0], ["Ti", "4i", 0.2101, 0, 0.6541], ["Ti", "4i", 0.3385, 0, 0.0394], ["Ti", "4i", 0.4259, 0, 0.6194], ["O", "4i", 0.2343, 0, 0.1475], ["O", "4i", 0.3108, 0, 0.5414], ["O", "4i", 0.4193, 0, 0.8831]], "relaxed_in": "r²SCAN", "starting_structure": "a calculated one from the Open Quantum Materials Database"}, "values": {"replaces": "Ga", "heat_of_solution_from_its_element_eV": -0.2, "chemical_potential_of_the_replaced_atom_for_that_heat_from_its_element_eV": -0.45, "heat_of_solution_at_saturation_eV": 0.75, "change_of_volume_Å3_per_solute_atom": 0.8}, "ground_state": {"method": "r²SCAN", "program": "dft", "energy_above_hull_meV_per_atom": 0, "magnetic_order": "none"}, "notes_on_the_results": {"notes": ["Its heat of solution on Ga is −0.20 eV, counted from fcc Al (space group Fm-3m), so dissolving it gives off heat. That is for the growth of the host that favours the solute most, with a chemical potential, counted from the element at 0 K, of −0.45 eV for Ga, in equilibrium with solid TiO from the Materials Project and solid Ti₃Ga₂O from Alexandria. The heat would be −0.09 eV on Ti2, 0.36 eV on Ti3, 0.42 eV on Ti4, 0.50 eV on Ti1, 2.77 eV on O3, 2.78 eV on O1 and 2.82 eV on O2, in the growth that favours each. So those differences needn't be site preferences. The Al prefers the site of Ga to that of Ti2 by 0.47 eV where the host is grown poorest in Ga or O, and the site of Ti2 to that of Ga by 0.16 eV where it is poorest in Ti. At saturation the heat on Ga is 0.75 eV, with chemical potentials, counted from the elements at 0 K, of −0.96 eV for Al and −0.45 eV for Ga, in equilibrium with solid TiO from the Materials Project, solid Al₂O₃ from the Materials Project and solid Ti₃Ga₂O from Alexandria. That heat depends on how stable solid Ti₃Ga₂O really is, for which only a predicted structure was used. The higher the heat at saturation, the less dissolves.", "With the Al on Ga, relaxing moves the nearest atoms: 8 Ti by under 0.01 Å on average; 3 Ga by 0.03 Å inwards. The Al ends 0.04 Å off the site, and as nearest neighbours has 8 Ti at 2.64 to 2.71 Å and 3 Ga at 2.88 to 2.93 Å. By the cell's stress and the host's bulk modulus, each atom of Al would swell the crystal by 0.8 Å³, or 6% of a mean atom's volume. This state has no moments, and no run started with one on the solute.", "On Ti2 the Al would change the volume by −1.5 Å³, and has 5 O at 1.84 to 1.96 Å. On Ti3 it would change the volume by −1.0 Å³, and has 4 O at 1.90 to 2.01 Å. On Ti4 it would change the volume by −0.5 Å³, and has 2 O at 1.80 Å. On Ti1 it would change the volume by −1.6 Å³, and has 4 O at 1.90 Å. On O3 it would change the volume by +6.2 Å³, ends 1.98 Å off the site, and has 4 O at 1.81 to 1.95 Å.", "No site between the atoms was calculated. Each cell was relaxed again after the Al had been pushed 0.3 Å off its place, so that no symmetry could hold it. That gained no more than 0.02 eV. A lower form may still have been missed. Zero-point motion and the entropy of vibrations are left out."]}, "run_times": {"this_property": ["Choice of a supercell: 2 s on 16 vCPUs (AMD EPYC).", "r²SCAN single point (15 atoms, 840 k-points): 53 s on 16 vCPUs (AMD EPYC).", "r²SCAN single point, 18 runs: from 41 s (60 atoms, 3×3×3 k-mesh, spin-polarised) to 11 min (60 atoms, 210 k-points, spin-polarised) on 16 vCPUs, summing to 51 min.", "r²SCAN relaxation in a fixed cell, 25 runs (60 atoms, 3×3×3 k-mesh): from 32 s (6 steps) to 5.0 min (spin-polarised, 8 steps) on 16 vCPUs (AMD EPYC), summing to 36 min.", "Together these used 23 vCPU-hours.", "Its runs, timed or not, include those on the perfect crystal, but not any shared ones behind its elements' energies and its competing phases."]}}